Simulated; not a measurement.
{"formula": "SiB6", "space_group": "Pm-3m", "property": "the elastic constants, and the bulk, shear and Young's moduli, in a hybrid", "method": {"name": "small strains in a hybrid, starting from the crystal as relaxed in r²SCANh", "program": "dft", "run_in": "r²SCANh", "as_run": ["The DFT code strained the relaxed crystal in r²SCANh. Its stresses aren't corrected for its coarse k-mesh, since r²SCAN's gap is so narrow that a strain may close it."], "by_quantity": ["elastic constant C₁₁, elastic constant C₁₂, elastic constant C₁₃, elastic constant C₃₃, elastic constant C₄₄, elastic constant C₆₆: r²SCANh; from a calculation that gave no moduli"], "in_general": "The crystal is strained slightly along each independent direction, in the hybrid that relaxed it and its own magnetic order. Each cell's atoms are relaxed on a coarse k-mesh, and r²SCAN's change of stress on a fine one corrects for that, except in a magnetic or correlated insulator, or where a strain nearly closes r²SCAN's gap. The moduli are Hill's means at 0 K. The DFT code relaxes the crystal and each strained cell's atoms, and gives the stresses. Our own scripts combine them and fit the constants."}, "caution": "Some of these results are doubtful; see the notes after them.", "structure": {"cell": {"a": 4.122}, "sites": [["Si", "1a", 0, 0, 0], ["B", "6f", 0.2006, 0.5, 0.5]], "relaxed_in": "r²SCANh", "starting_structure": "a calculated one from the Materials Project"}, "values": {"bulk_modulus_in_GPa": null, "shear_modulus_in_GPa": null, "Young's_modulus_in_GPa": null}, "notes_on_the_results": {"notes": ["The DFT code strained the relaxed crystal in r²SCANh. Its stresses aren't corrected for its coarse k-mesh, since r²SCAN's gap is so narrow that a strain may close it.", "Elastic constants in GPa (atoms relaxed under strains of about 1%): C₁₁ = 428, C₁₂ = 22.7, C₄₄ = −14.4.", "The crystal is mechanically unstable, and has no moduli: the strain ε₆ lowers its energy."], "on_the_method": {"caveats": ["The crystal is mechanically unstable, and has no moduli: the strain ε₆ lowers its energy.", "This cubic structure comes from an early report, and calculations find it mechanically unstable. Real SiB₆ is a far larger, disordered orthorhombic crystal."]}}, "run_times": {"this_calculation": ["r²SCANh relaxation in a fixed cell for the elastic constants, 3 runs (7 atoms, 108 k-points): from 4 s (1 step) to 11 s (4 steps) on 16 vCPUs, summing to 22 s."]}}